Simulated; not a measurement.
{"series": "Capture at the levels of La_Hf–S_O in monoclinic HfO₂", "what_changes": "the charge", "about": "These values are gathered from the members' own records, and the series may have further members that aren't given here. A pair of members is compared in the methods that have both. The methods disagree on it if two put it in opposite orders, each by more than any stated margin, and it's otherwise too close to tell if one is within that margin. Signs are counted likewise. A percentage is null where the mean size is within the margin. Agreement between methods doesn't show that they're right.", "quantities": [{"quantity": "the level above the valence band, in eV", "methods_and_checks": ["DFT, in supercells of 120 to 224 sites, with the screened hybrid HSE06, r²SCAN with 1/ε∞ of exact exchange (DD-r²SCAN), the middle-range hybrid HISS and plain r²SCAN. Each has its own band edges and its own curves, along the line between the two charges' minima. A small v is a vacancy. HSE06's levels passed their lab check, missing 55 measured ones, mostly in Si, Ge and GaN, by 0.13 eV on average (10% of the gap), while HISS's and r²SCAN's failed it. HSE06's differences within a host missed by 0.14 eV, nearly their own mean size, its only three in oxides were about 0.4 eV too shallow, and no gate oxide or silicon nitride was checked."], "members": [{"member": "(+3/+2)", "note": "It lies on site 2 of O's 2 kinds (3 Hf at a mean 2.08 Å in the crystal). +2 is never the stable charge. Its own record has further notes. In La_Hf–S_O(+3), S has left its site. In La_Hf–S_O(+2), S has left its site. The search for starts, in HSE06 or r²SCAN, met a state well under its own lowest La_Hf–S_O(+3), at this charge or another, in which the host had rearranged further or another defect had formed. That state wasn't taken as a start.", "HSE06": 2.22, "DD-r²SCAN": 2.55, "HISS": 2.79, "r²SCAN": 1.3}, {"member": "(+2/+1)", "note": "It lies on site 2 of O's 2 kinds (3 Hf at a mean 2.08 Å in the crystal). +2 is never the stable charge. Its own record has further notes. In La_Hf–S_O(+2), S has left its site. In La_Hf–S_O(+1), S has left its site.", "HSE06": 1.18, "DD-r²SCAN": 1.6, "HISS": 1.62, "r²SCAN": 0.53}, {"member": "(+1/0)", "note": "It lies on site 2 of O's 2 kinds (3 Hf at a mean 2.08 Å in the crystal). 0 is never the stable charge. Its own record has further notes. In La_Hf–S_O(+1), S has left its site. In La_Hf–S_O(0), S has left its site.", "HSE06": 2.67, "DD-r²SCAN": 3.01, "HISS": 3.27, "r²SCAN": 1.74}, {"member": "(0/-1)", "note": "It lies on site 2 of O's 2 kinds (3 Hf at a mean 2.08 Å in the crystal). 0 is never the stable charge. Its own record has further notes. In La_Hf–S_O(0), S has left its site.", "HSE06": 1.97, "DD-r²SCAN": 2.39, "HISS": 2.47, "r²SCAN": 1.28}], "agreement": {"margin": 0.03, "all methods": {"on_each_member's_sign": {"agree": 4, "disagree": 0}, "on_each_pair's_order": {"agree": 5, "disagree": 0}}, "DD-r²SCAN against HSE06": {"on_each_member's_sign": {"agree": 4, "disagree": 0}, "on_each_pair's_order": {"agree": 6, "disagree": 0}, "mean_difference": 0.377, "mean_absolute_difference_as_percent_of_the_mean_size": 18.8, "mean_absolute_difference_in_changes_between_members_as_percent_of_their_mean_size": 7.4}, "HISS against HSE06": {"on_each_member's_sign": {"agree": 4, "disagree": 0}, "on_each_pair's_order": {"agree": 6, "disagree": 0}, "mean_difference": 0.528, "mean_absolute_difference_as_percent_of_the_mean_size": 26.2, "mean_absolute_difference_in_changes_between_members_as_percent_of_their_mean_size": 11.7}, "r²SCAN against HSE06": {"on_each_member's_sign": {"agree": 4, "disagree": 0}, "on_each_pair's_order": {"agree": 5, "disagree": 0}, "mean_difference": -0.797, "mean_absolute_difference_as_percent_of_the_mean_size": 39.7, "mean_absolute_difference_in_changes_between_members_as_percent_of_their_mean_size": 22.7}}}, {"quantity": "the mean of the two charges' relaxation energies, in eV", "methods_and_checks": ["DFT, in supercells of 120 to 224 sites, with the screened hybrid HSE06, r²SCAN with 1/ε∞ of exact exchange (DD-r²SCAN), the middle-range hybrid HISS and plain r²SCAN. Each has its own band edges and its own curves, along the line between the two charges' minima. A small v is a vacancy. These missed their lab check: 20 in HSE06, mostly in GaN, were too large by 0.17 eV on average (53% of their mean), as an offset and not a factor, though changes within a host were good to 28%."], "members": [{"member": "(+3/+2)", "note": "It lies on site 2 of O's 2 kinds (3 Hf at a mean 2.08 Å in the crystal). +2 is never the stable charge. Its own record has further notes. In La_Hf–S_O(+3), S has left its site. In La_Hf–S_O(+2), S has left its site.", "HSE06": 1.97, "DD-r²SCAN": 2.05, "HISS": 2.16, "r²SCAN": 1.79}, {"member": "(+2/+1)", "note": "It lies on site 2 of O's 2 kinds (3 Hf at a mean 2.08 Å in the crystal). +2 is never the stable charge. Its own record has further notes. In La_Hf–S_O(+2), S has left its site. In La_Hf–S_O(+1), S has left its site. r²SCAN's rests on an extended curve.", "HSE06": 1.27, "DD-r²SCAN": 1.37, "HISS": 1.45, "r²SCAN": 1.03}, {"member": "(+1/0)", "note": "It lies on site 2 of O's 2 kinds (3 Hf at a mean 2.08 Å in the crystal). 0 is never the stable charge. Its own record has further notes. In La_Hf–S_O(+1), S has left its site. In La_Hf–S_O(0), S has left its site.", "HSE06": 2.26, "DD-r²SCAN": 2.35, "HISS": 2.5, "r²SCAN": 2.03}, {"member": "(0/-1)", "note": "It lies on site 2 of O's 2 kinds (3 Hf at a mean 2.08 Å in the crystal). 0 is never the stable charge. Its own record has further notes. In La_Hf–S_O(0), S has left its site.", "HSE06": 1.19, "DD-r²SCAN": 1.23, "HISS": 1.28, "r²SCAN": 1.02}], "agreement": {"margin": 0.03, "all methods": {"on_each_member's_sign": {"agree": 4, "disagree": 0}, "on_each_pair's_order": {"agree": 5, "disagree": 0}}, "DD-r²SCAN against HSE06": {"on_each_member's_sign": {"agree": 4, "disagree": 0}, "on_each_pair's_order": {"agree": 6, "disagree": 0}, "mean_difference": 0.0775, "mean_absolute_difference_as_percent_of_the_mean_size": 4.6, "mean_absolute_difference_in_changes_between_members_as_percent_of_their_mean_size": 4.9}, "HISS against HSE06": {"on_each_member's_sign": {"agree": 4, "disagree": 0}, "on_each_pair's_order": {"agree": 6, "disagree": 0}, "mean_difference": 0.175, "mean_absolute_difference_as_percent_of_the_mean_size": 10.5, "mean_absolute_difference_in_changes_between_members_as_percent_of_their_mean_size": 11.8}, "r²SCAN against HSE06": {"on_each_member's_sign": {"agree": 4, "disagree": 0}, "on_each_pair's_order": {"agree": 5, "disagree": 0}, "mean_difference": -0.205, "mean_absolute_difference_as_percent_of_the_mean_size": 12.3, "mean_absolute_difference_in_changes_between_members_as_percent_of_their_mean_size": 6.6}}}, {"quantity": "the classical barrier to capturing an electron, in eV, where the level is in the gap and the curves give one under 2.5", "methods_and_checks": ["DFT, in supercells of 120 to 224 sites, with the screened hybrid HSE06, r²SCAN with 1/ε∞ of exact exchange (DD-r²SCAN), the middle-range hybrid HISS and plain r²SCAN. Each has its own band edges and its own curves, along the line between the two charges' minima. A small v is a vacancy. These missed their lab check: half of 16 in HSE06 were 0.12 to 2.3 eV where the measured activation energy is under 0.09, so a high one doesn't show that the real capture is slow."], "members": [{"member": "(+3/+2)", "note": "It lies on site 2 of O's 2 kinds (3 Hf at a mean 2.08 Å in the crystal). +2 is never the stable charge. Its own record has further notes. In La_Hf–S_O(+3), S has left its site. In La_Hf–S_O(+2), S has left its site. In HSE06, HISS and r²SCAN the carrier moves to other atoms on the way to the conduction band, and the curves follow it."}, {"member": "(+2/+1)", "note": "It lies on site 2 of O's 2 kinds (3 Hf at a mean 2.08 Å in the crystal). +2 is never the stable charge. Its own record has further notes. In La_Hf–S_O(+2), S has left its site. In La_Hf–S_O(+1), S has left its site. HSE06's is over 2.5."}, {"member": "(+1/0)", "note": "It lies on site 2 of O's 2 kinds (3 Hf at a mean 2.08 Å in the crystal). 0 is never the stable charge. Its own record has further notes. In La_Hf–S_O(+1), S has left its site. In La_Hf–S_O(0), S has left its site. HSE06's and r²SCAN's rest on an extended curve.", "r²SCAN": 0.09}, {"member": "(0/-1)", "note": "It lies on site 2 of O's 2 kinds (3 Hf at a mean 2.08 Å in the crystal). 0 is never the stable charge. Its own record has further notes. In La_Hf–S_O(0), S has left its site. HSE06's rests on an extended curve."}]}, {"quantity": "the classical barrier to capturing a hole, in eV, where the level is in the gap and the curves give one under 2.5", "methods_and_checks": ["DFT, in supercells of 120 to 224 sites, with the screened hybrid HSE06, r²SCAN with 1/ε∞ of exact exchange (DD-r²SCAN), the middle-range hybrid HISS and plain r²SCAN. Each has its own band edges and its own curves, along the line between the two charges' minima. A small v is a vacancy. These missed their lab check: half of 16 in HSE06 were 0.12 to 2.3 eV where the measured activation energy is under 0.09, so a high one doesn't show that the real capture is slow."], "members": [{"member": "(+3/+2)", "note": "It lies on site 2 of O's 2 kinds (3 Hf at a mean 2.08 Å in the crystal). +2 is never the stable charge. Its own record has further notes. In La_Hf–S_O(+3), S has left its site. In La_Hf–S_O(+2), S has left its site.", "HSE06": 0.0, "DD-r²SCAN": 0.06, "HISS": 0.08, "r²SCAN": 0.09}, {"member": "(+2/+1)", "note": "It lies on site 2 of O's 2 kinds (3 Hf at a mean 2.08 Å in the crystal). +2 is never the stable charge. Its own record has further notes. In La_Hf–S_O(+2), S has left its site. In La_Hf–S_O(+1), S has left its site. DD-r²SCAN's, HISS's and r²SCAN's rest on an extended curve.", "HSE06": 0.0, "DD-r²SCAN": 0.04, "HISS": 0.02}, {"member": "(+1/0)", "note": "It lies on site 2 of O's 2 kinds (3 Hf at a mean 2.08 Å in the crystal). 0 is never the stable charge. Its own record has further notes. In La_Hf–S_O(+1), S has left its site. In La_Hf–S_O(0), S has left its site.", "HSE06": 0.04, "HISS": 0.08, "r²SCAN": 0.0}, {"member": "(0/-1)", "note": "It lies on site 2 of O's 2 kinds (3 Hf at a mean 2.08 Å in the crystal). 0 is never the stable charge. Its own record has further notes. In La_Hf–S_O(0), S has left its site. r²SCAN's rests on an extended curve.", "r²SCAN": 0.06}]}]}